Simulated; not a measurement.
{"material": "amorphous Ga₀.₆La₀.₄O₁.₅ on 4H-SiC", "family": "amorphous insulators on GaN and silicon carbide", "design": {"channel": "4H-SiC", "host": "Ga", "guest": "La", "share": 0.4, "nitrogen": 0}, "what": "one periodic stack of amorphous Ga₀.₆La₀.₄O₁.₅ and 4H-SiC(0001), with two interfaces", "formula": "Ga24La16C120H24O72Si120", "method": "Quenched from the melt with the learned potential PET-MAD, and partly relaxed in r²SCAN with the channel's inner planes held. The barriers use this stack's line-up, HSE06 edges for the channel, and dielectric-dependent PBE0 edges for the vibrating glass. The channel is two mirrored halves, whose backs are capped with hydrogen and face each other across a gap.", "check_against_measurements": {"summary": "Barriers for holes were compared with 18 photoemission values from three groups, mostly of simple oxides on GaN. A change of insulator within one group's values was 0.63 eV off, against 1.03 eV for predicting no change, but among the metal oxides alone it was hardly better than predicting no change. Barriers for electrons failed the same check (1.6 eV off, no better than no change), and oxynitrides, the interface's own dipole and the other properties are unchecked.", "properties": {"barrier for holes": {"bar": "missed, with an error in a change of 0.63 eV, where 0.5 was allowed and predicting no change gives 1.03", "least_change_taken_as_resolved": "0.65 eV"}}, "failed": {"barrier for electrons": "an error in a change of 1.63 eV, against a bar of 0.50 and 1.60 for predicting no change"}}, "known_limit": "Against 12 measured cases on GaN and SiC, ten of this method's conduction edges were within about 0.8 eV, as often high as low. MgO's was about 3 eV too low, and that of an oxide of Al and Ti 1.5 eV too high. So a change in the barrier for electrons between insulators was no better than predicting none.", "caveats": ["By our own rule, a cell is partly crystallised if its cations' strongest Bragg peak is over half a perfect crystal's. Glassy ones have 0.15 to 0.4 of it, and some lie between.", "The hybrid's gaps of these glasses can miss those of real films by about 2 eV either way. Silica's is 9.9 eV against a measured 8.9 (Afanas'ev and Stesmans, 2000), and MgO's barriers on GaN are 2.3 eV for holes and 0.1 for electrons, against a measured 1.2 and 2.8 (Supardan and colleagues, 2019)."], "quench_ps": 13.8, "partly_crystallised": false, "strongest_bragg_peak_of_the_cations": 0.298, "barriers_ev": {"electrons": -0.696, "holes": 2.754}, "r2scan_gap_at_one_k_point_ev": 1.656, "largest_force_left_ev_angstrom": 0.701, "structure_from_learned_potential": {"lattice_angstrom": [[9.228, 5.328, 0.0], [-9.228, 5.328, 0.0], [0.0, 0.0, 45.392]], "sites_fractional": [["Si", 0.9996, 0.5028, 0.606], ["Si", 0.1666, 0.8345, 0.604], ["Si", 0.0036, 0.0057, 0.6036], ["Si", 0.1733, 0.339, 0.6039], ["Si", 0.3304, 0.6671, 0.6043], ["Si", 0.3366, 0.1729, 0.6041], ["Si", 0.4988, 0.505, 0.6034], ["Si", 0.6645, 0.8373, 0.6034], ["Si", 0.5036, 0.0056, 0.606], ["Si", 0.6652, 0.3352, 0.6036], ["Si", 0.8336, 0.6771, 0.6025], ["Si", 0.8351, 0.1701, 0.6056], ["C", 0.1646, 0.6672, 0.59], ["C", 0.3363, 0.0043, 0.5909], ["C", 0.1691, 0.17, 0.5898], ["C", 0.3342, 0.5044, 0.5888], ["C", 0.4986, 0.8373, 0.5906], ["C", 0.5008, 0.3378, 0.5895], ["C", 0.6652, 0.6712, 0.5892], ["C", 0.8344, 0.0029, 0.5902], ["C", 0.6683, 0.1696, 0.5903], ["C", 0.833, 0.5054, 0.591], ["C", 0.002, 0.8387, 0.5891], ["C", 0.0023, 0.3368, 0.591], ["Si", 0.1659, 0.6661, 0.5487], ["Si", 0.3343, 0.0008, 0.549], ["Si", 0.1669, 0.167, 0.5484], ["Si", 0.3332, 0.5007, 0.5481], ["Si", 0.4996, 0.8343, 0.5488], ["Si", 0.4999, 0.3339, 0.5483], ["Si", 0.6661, 0.6673, 0.5481], ["Si", 0.8335, 0.0007, 0.5487], ["Si", 0.6667, 0.1667, 0.5488], ["Si", 0.8336, 0.5009, 0.5489], ["Si", 0.0004, 0.8343, 0.5481], ["Si", 0.0004, 0.3341, 0.5492], ["C", 0.1667, 0.5, 0.5345], ["C", 0.3333, 0.8333, 0.5345], ["C", 0.1667, 1.0, 0.5345], ["C", 0.3333, 0.3333, 0.5345], ["C", 0.5, 0.6667, 0.5345], ["C", 0.5, 0.1667, 0.5345], ["C", 0.6667, 0.5, 0.5345], ["C", 0.8333, 0.8333, 0.5345], ["C", 0.6667, 1.0, 0.5345], ["C", 0.8333, 0.3333, 0.5345], ["C", 0.0, 0.6667, 0.5345], ["C", 0.0, 0.1667, 0.5345], ["Si", 0.1667, 0.5, 0.4928], ["Si", 0.3333, 0.8333, 0.4928], ["Si", 0.1667, 1.0, 0.4928], ["Si", 0.3333, 0.3333, 0.4928], ["Si", 0.5, 0.6667, 0.4928], ["Si", 0.5, 0.1667, 0.4928], ["Si", 0.6667, 0.5, 0.4928], ["Si", 0.8333, 0.8333, 0.4928], ["Si", 0.6667, 1.0, 0.4928], ["Si", 0.8333, 0.3333, 0.4928], ["Si", 0.0, 0.6667, 0.4928], ["Si", 0.0, 0.1667, 0.4928], ["C", 0.1667, 0.6667, 0.4789], ["C", 0.3333, 0.0, 0.4789], ["C", 0.1667, 0.1667, 0.4789], ["C", 0.3333, 0.5, 0.4789], ["C", 0.5, 0.8333, 0.4789], ["C", 0.5, 0.3333, 0.4789], ["C", 0.6667, 0.6667, 0.4789], ["C", 0.8333, 0.0, 0.4789], ["C", 0.6667, 0.1667, 0.4789], ["C", 0.8333, 0.5, 0.4789], ["C", 0.0, 0.8333, 0.4789], ["C", 0.0, 0.3333, 0.4789], ["Si", 0.1667, 0.6667, 0.4373], ["Si", 0.3333, 0.0, 0.4373], ["Si", 0.1667, 0.1667, 0.4373], ["Si", 0.3333, 0.5, 0.4373], ["Si", 0.5, 0.8333, 0.4373], ["Si", 0.5, 0.3333, 0.4373], ["Si", 0.6667, 0.6667, 0.4373], ["Si", 0.8333, 0.0, 0.4373], ["Si", 0.6667, 0.1667, 0.4373], ["Si", 0.8333, 0.5, 0.4373], ["Si", 0.0, 0.8333, 0.4373], ["Si", 0.0, 0.3333, 0.4373], ["C", 1.0, 0.5, 0.4236], ["C", 0.1667, 0.8333, 0.4236], ["C", 0.0, 0.0, 0.4236], ["C", 0.1667, 0.3333, 0.4236], ["C", 0.3333, 0.6667, 0.4236], ["C", 0.3333, 0.1667, 0.4236], ["C", 0.5, 0.5, 0.4236], ["C", 0.6667, 0.8333, 0.4236], ["C", 0.5, 1.0, 0.4236], ["C", 0.6667, 0.3333, 0.4236], ["C", 0.8333, 0.6667, 0.4236], ["C", 0.8333, 0.1667, 0.4236], ["Si", 1.0, 0.5, 0.3818], ["Si", 0.1667, 0.8333, 0.3818], ["Si", 0.0, 0.0, 0.3818], ["Si", 0.1667, 0.3333, 0.3818], ["Si", 0.3333, 0.6667, 0.3818], ["Si", 0.3333, 0.1667, 0.3818], ["Si", 0.5, 0.5, 0.3818], ["Si", 0.6667, 0.8333, 0.3818], ["Si", 0.5, 1.0, 0.3818], ["Si", 0.6667, 0.3333, 0.3818], ["Si", 0.8333, 0.6667, 0.3818], ["Si", 0.8333, 0.1667, 0.3818], ["C", 0.1667, 0.6667, 0.3679], ["C", 0.3333, 0.0, 0.3679], ["C", 0.1667, 0.1667, 0.3679], ["C", 0.3333, 0.5, 0.3679], ["C", 0.5, 0.8333, 0.3679], ["C", 0.5, 0.3333, 0.3679], ["C", 0.6667, 0.6667, 0.3679], ["C", 0.8333, 0.0, 0.3679], ["C", 0.6667, 0.1667, 0.3679], ["C", 0.8333, 0.5, 0.3679], ["C", 0.0, 0.8333, 0.3679], ["C", 0.0, 0.3333, 0.3679], ["H", 0.1667, 0.6667, 0.3444], ["H", 0.3333, 0.0, 0.3444], ["H", 0.1667, 0.1667, 0.3444], ["H", 0.3333, 0.5, 0.3444], ["H", 0.5, 0.8333, 0.3444], ["H", 0.5, 0.3333, 0.3444], ["H", 0.6667, 0.6667, 0.3444], ["H", 0.8333, 0.0, 0.3444], ["H", 0.6667, 0.1667, 0.3444], ["H", 0.8333, 0.5, 0.3444], ["H", 0.0, 0.8333, 0.3444], ["H", 0.0, 0.3333, 0.3444], ["Si", 0.004, 0.5013, 0.9976], ["Si", 0.1705, 0.8358, 1.0], ["Si", 0.999, 0.999, 0.0007], ["Si", 0.1645, 0.3289, 0.9998], ["Si", 0.3328, 0.6654, 0.9994], ["Si", 0.3338, 0.1649, 0.9998], ["Si", 0.5077, 0.5011, 0.9989], ["Si", 0.6607, 0.833, 0.9976], ["Si", 0.4985, 0.0023, 0.0017], ["Si", 0.669, 0.3375, 0.0002], ["Si", 0.8371, 0.6718, 0.9998], ["Si", 0.8344, 0.1662, 0.0015], ["C", 0.1663, 0.666, 0.0134], ["C", 0.334, 0.0012, 0.0151], ["C", 0.1663, 0.1649, 0.014], ["C", 0.3349, 0.4969, 0.0124], ["C", 0.4987, 0.8343, 0.0138], ["C", 0.5014, 0.333, 0.0138], ["C", 0.6687, 0.6704, 0.0131], ["C", 0.8306, 0.9979, 0.0135], ["C", 0.6689, 0.1696, 0.0139], ["C", 0.8364, 0.503, 0.0127], ["C", 0.002, 0.8349, 0.0139], ["C", 0.0007, 0.3339, 0.0136], ["Si", 0.1664, 0.6663, 0.0549], ["Si", 0.3332, 1.0, 0.0559], ["Si", 0.1668, 0.1665, 0.0554], ["Si", 0.3337, 0.4992, 0.0547], ["Si", 0.4997, 0.8332, 0.0552], ["Si", 0.5002, 0.3334, 0.0553], ["Si", 0.6668, 0.6675, 0.0549], ["Si", 0.8324, 0.9991, 0.0553], ["Si", 0.667, 0.1674, 0.0557], ["Si", 0.8341, 0.5008, 0.0549], ["Si", 0.0002, 0.8335, 0.0554], ["Si", 0.0005, 0.3339, 0.0553], ["C", 0.1667, 0.5, 0.0692], ["C", 0.3333, 0.8333, 0.0692], ["C", 0.1667, 1.0, 0.0692], ["C", 0.3333, 0.3333, 0.0692], ["C", 0.5, 0.6667, 0.0692], ["C", 0.5, 0.1667, 0.0692], ["C", 0.6667, 0.5, 0.0692], ["C", 0.8333, 0.8333, 0.0692], ["C", 0.6667, 1.0, 0.0692], ["C", 0.8333, 0.3333, 0.0692], ["C", 0.0, 0.6667, 0.0692], ["C", 0.0, 0.1667, 0.0692], ["Si", 0.1667, 0.5, 0.1109], ["Si", 0.3333, 0.8333, 0.1109], ["Si", 0.1667, 1.0, 0.1109], ["Si", 0.3333, 0.3333, 0.1109], ["Si", 0.5, 0.6667, 0.1109], ["Si", 0.5, 0.1667, 0.1109], ["Si", 0.6667, 0.5, 0.1109], ["Si", 0.8333, 0.8333, 0.1109], ["Si", 0.6667, 1.0, 0.1109], ["Si", 0.8333, 0.3333, 0.1109], ["Si", 0.0, 0.6667, 0.1109], ["Si", 0.0, 0.1667, 0.1109], ["C", 0.1667, 0.6667, 0.1248], ["C", 0.3333, 0.0, 0.1248], ["C", 0.1667, 0.1667, 0.1248], ["C", 0.3333, 0.5, 0.1248], ["C", 0.5, 0.8333, 0.1248], ["C", 0.5, 0.3333, 0.1248], ["C", 0.6667, 0.6667, 0.1248], ["C", 0.8333, 0.0, 0.1248], ["C", 0.6667, 0.1667, 0.1248], ["C", 0.8333, 0.5, 0.1248], ["C", 0.0, 0.8333, 0.1248], ["C", 0.0, 0.3333, 0.1248], ["Si", 0.1667, 0.6667, 0.1664], ["Si", 0.3333, 0.0, 0.1664], ["Si", 0.1667, 0.1667, 0.1664], ["Si", 0.3333, 0.5, 0.1664], ["Si", 0.5, 0.8333, 0.1664], ["Si", 0.5, 0.3333, 0.1664], ["Si", 0.6667, 0.6667, 0.1664], ["Si", 0.8333, 0.0, 0.1664], ["Si", 0.6667, 0.1667, 0.1664], ["Si", 0.8333, 0.5, 0.1664], ["Si", 0.0, 0.8333, 0.1664], ["Si", 0.0, 0.3333, 0.1664], ["C", 1.0, 0.5, 0.1802], ["C", 0.1667, 0.8333, 0.1802], ["C", 0.0, 0.0, 0.1802], ["C", 0.1667, 0.3333, 0.1802], ["C", 0.3333, 0.6667, 0.1802], ["C", 0.3333, 0.1667, 0.1802], ["C", 0.5, 0.5, 0.1802], ["C", 0.6667, 0.8333, 0.1802], ["C", 0.5, 1.0, 0.1802], ["C", 0.6667, 0.3333, 0.1802], ["C", 0.8333, 0.6667, 0.1802], ["C", 0.8333, 0.1667, 0.1802], ["Si", 1.0, 0.5, 0.2219], ["Si", 0.1667, 0.8333, 0.2219], ["Si", 0.0, 0.0, 0.2219], ["Si", 0.1667, 0.3333, 0.2219], ["Si", 0.3333, 0.6667, 0.2219], ["Si", 0.3333, 0.1667, 0.2219], ["Si", 0.5, 0.5, 0.2219], ["Si", 0.6667, 0.8333, 0.2219], ["Si", 0.5, 1.0, 0.2219], ["Si", 0.6667, 0.3333, 0.2219], ["Si", 0.8333, 0.6667, 0.2219], ["Si", 0.8333, 0.1667, 0.2219], ["C", 0.1667, 0.6667, 0.2358], ["C", 0.3333, 0.0, 0.2358], ["C", 0.1667, 0.1667, 0.2358], ["C", 0.3333, 0.5, 0.2358], ["C", 0.5, 0.8333, 0.2358], ["C", 0.5, 0.3333, 0.2358], ["C", 0.6667, 0.6667, 0.2358], ["C", 0.8333, 0.0, 0.2358], ["C", 0.6667, 0.1667, 0.2358], ["C", 0.8333, 0.5, 0.2358], ["C", 0.0, 0.8333, 0.2358], ["C", 0.0, 0.3333, 0.2358], ["H", 0.1667, 0.6667, 0.2593], ["H", 0.3333, 0.0, 0.2593], ["H", 0.1667, 0.1667, 0.2593], ["H", 0.3333, 0.5, 0.2593], ["H", 0.5, 0.8333, 0.2593], ["H", 0.5, 0.3333, 0.2593], ["H", 0.6667, 0.6667, 0.2593], ["H", 0.8333, 0.0, 0.2593], ["H", 0.6667, 0.1667, 0.2593], ["H", 0.8333, 0.5, 0.2593], ["H", 0.0, 0.8333, 0.2593], ["H", 0.0, 0.3333, 0.2593], ["O", 0.3133, 0.391, 0.8122], ["O", 0.6078, 0.9081, 0.8388], ["Ga", 0.0052, 0.4692, 0.9224], ["La", 0.7674, 0.0381, 0.7979], ["Ga", 0.378, 0.3522, 0.6631], ["O", 0.0282, 0.8077, 0.7924], ["O", 0.7817, 0.7089, 0.9109], ["La", 0.3666, 0.7933, 0.8739], ["La", 0.8468, 0.3407, 0.7409], ["O", 0.9875, 0.7643, 0.8569], ["O", 0.8307, 0.7009, 0.6385], ["O", 0.3336, 0.1587, 0.9642], ["Ga", 0.3723, 0.4489, 0.8512], ["Ga", 0.3212, 0.9791, 0.9402], ["O", 0.8282, 0.8767, 0.6964], ["La", 0.9339, 0.8189, 0.7411], ["O", 0.9228, 0.1775, 0.7187], ["Ga", 0.477, 0.7637, 0.9371], ["O", 0.1796, 0.0291, 0.7312], ["Ga", 0.7139, 0.525, 0.9382], ["O", 0.5336, 0.4972, 0.9634], ["O", 0.7553, 0.9094, 0.7537], ["O", 0.9597, 0.0337, 0.9108], ["O", 0.0033, 0.0045, 0.6401], ["O", 0.3529, 0.9993, 0.8511], ["La", 0.7848, 0.0603, 0.8814], ["O", 0.3284, 0.6647, 0.6396], ["O", 0.1037, 0.4971, 0.7174], ["O", 0.9959, 0.2979, 0.9112], ["O", 0.4466, 0.6817, 0.7278], ["O", 0.0962, 0.5936, 0.8892], ["Ga", 0.9272, 0.8584, 0.9343], ["O", 0.5555, 0.4349, 0.6868], ["O", 0.0082, 0.4941, 0.9622], ["O", 0.8358, 0.1687, 0.641], ["O", 0.5739, 0.4438, 0.9078], ["Ga", 0.6009, 0.7396, 0.8266], ["O", 0.6736, 0.6032, 0.7451], ["O", 0.2325, 0.7569, 0.7558], ["Ga", 0.4224, 0.0742, 0.8144], ["O", 0.8066, 0.2846, 0.8542], ["O", 0.1094, 0.2331, 0.7658], ["O", 0.663, 0.1476, 0.909], ["O", 0.38, 0.3784, 0.7462], ["O", 0.3006, 0.8353, 0.7003], ["O", 0.5981, 0.3078, 0.7495], ["Ga", 0.8333, 0.8644, 0.657], ["O", 0.3434, 0.1855, 0.6403], ["La", 0.4624, 0.7844, 0.6777], ["La", 0.3425, 0.3453, 0.9292], ["O", 0.459, 0.1239, 0.6946], ["O", 0.5707, 0.5941, 0.8539], ["La", 0.2107, 0.9866, 0.6761], ["O", 0.3344, 0.6598, 0.9644], ["O", 0.5213, 0.0268, 0.7879], ["O", 0.6658, 0.8395, 0.6398], ["O", 0.8462, 0.4978, 0.9131], ["O", 0.0256, 0.1582, 0.8292], ["O", 0.4939, 0.5082, 0.6388], ["O", 0.1791, 0.8509, 0.9649], ["Ga", 0.8923, 0.7262, 0.822], ["O", 0.8282, 0.1627, 0.964], ["O", 0.5625, 0.2672, 0.8262], ["Ga", 0.6069, 0.1821, 0.6679], ["O", 0.6586, 0.3304, 0.6394], ["O", 0.6457, 0.8342, 0.9617], ["Ga", 0.0733, 0.6711, 0.781], ["Ga", 0.7609, 0.3472, 0.82], ["La", 0.821, 0.5337, 0.6724], ["Ga", 0.5978, 0.7243, 0.7516], ["Ga", 0.5495, 0.42, 0.7256], ["O", 0.6779, 0.3391, 0.9629], ["O", 0.8338, 0.2777, 0.7923], ["Ga", 0.1351, 0.6848, 0.7182], ["O", 0.7875, 0.5293, 0.8127], ["O", 0.7731, 0.3078, 0.6908], ["Ga", 0.669, 0.1708, 0.9479], ["O", 0.3458, 0.1067, 0.9092], ["O", 0.2279, 0.2612, 0.6921], ["La", 0.5372, 0.419, 0.7899], ["O", 0.9866, 0.0012, 0.9643], ["O", 0.1104, 0.5465, 0.8014], ["O", 0.0095, 0.7387, 0.6999], ["O", 0.9867, 0.4961, 0.6418], ["La", 0.2646, 0.5274, 0.7619], ["O", 0.6102, 0.8411, 0.8973], ["O", 0.8449, 0.6817, 0.9633], ["La", 0.0654, 0.4131, 0.8435], ["Ga", 0.9856, 0.1686, 0.9414], ["La", 0.156, 0.024, 0.8736], ["Ga", 0.7533, 0.0027, 0.7136], ["La", 0.0209, 0.3123, 0.6746], ["O", 0.1943, 0.3414, 0.6393], ["Ga", 0.2039, 0.214, 0.7323], ["O", 0.3828, 0.8604, 0.9204], ["O", 0.3023, 0.5729, 0.853], ["O", 0.9441, 0.5895, 0.7495], ["La", 0.5614, 0.2564, 0.8805], ["O", 0.4225, 0.5921, 0.9133], ["O", 0.5027, 0.0244, 0.9653], ["Ga", 0.1728, 0.1985, 0.8016], ["O", 0.5143, 0.0131, 0.6425], ["O", 0.1473, 0.3064, 0.9635], ["O", 0.5145, 0.6605, 0.7899], ["O", 0.3058, 0.1348, 0.7949], ["Ga", 0.6016, 0.656, 0.8955], ["O", 0.0718, 0.8489, 0.9124], ["O", 0.3169, 0.29, 0.8734], ["Ga", 0.9679, 0.672, 0.8925], ["O", 0.1618, 0.8337, 0.6389], ["O", 0.794, 0.8247, 0.8168], ["La", 0.4041, 0.0216, 0.7419]]}, "structure_after_r2scan": {"lattice_angstrom": [[9.228, 5.328, 0.0], [-9.228, 5.328, 0.0], [0.0, 0.0, 45.392]], "sites_fractional": [["Si", 0.996, 0.5013, 0.6062], ["Si", 0.1649, 0.8333, 0.6038], ["Si", 0.0013, 0.0037, 0.603], ["Si", 0.1712, 0.3365, 0.6035], ["Si", 0.3283, 0.6643, 0.6045], ["Si", 0.333, 0.168, 0.6035], ["Si", 0.4985, 0.5011, 0.6034], ["Si", 0.66, 0.8335, 0.6032], ["Si", 0.4987, 0.0004, 0.6032], ["Si", 0.6604, 0.3295, 0.6027], ["Si", 0.8328, 0.6738, 0.6017], ["Si", 0.8269, 0.1652, 0.6055], ["C", 0.1624, 0.6651, 0.5906], ["C", 0.3323, 0.0011, 0.5902], ["C", 0.1666, 0.168, 0.5897], ["C", 0.3332, 0.5021, 0.5893], ["C", 0.4953, 0.8324, 0.5899], ["C", 0.4974, 0.3337, 0.5893], ["C", 0.6638, 0.6688, 0.5895], ["C", 0.8311, 0.0009, 0.5907], ["C", 0.6652, 0.1662, 0.5893], ["C", 0.8297, 0.5016, 0.591], ["C", 0.0007, 0.837, 0.5891], ["C", 0.9983, 0.3331, 0.5922], ["Si", 0.1657, 0.6658, 0.5489], ["Si", 0.3333, 0.0003, 0.5485], ["Si", 0.1667, 0.1667, 0.5482], ["Si", 0.3333, 0.5005, 0.5482], ["Si", 0.4989, 0.8328, 0.5484], ["Si", 0.4992, 0.3332, 0.5481], ["Si", 0.6656, 0.6668, 0.548], ["Si", 0.8329, 0.0004, 0.5486], ["Si", 0.6665, 0.1663, 0.5481], ["Si", 0.833, 0.5003, 0.5487], ["Si", 0.0006, 0.8341, 0.5479], ["Si", 0.9996, 0.3333, 0.5493], ["C", 0.1667, 0.5, 0.5345], ["C", 0.3333, 0.8333, 0.5345], ["C", 0.1667, 1.0, 0.5345], ["C", 0.3333, 0.3333, 0.5345], ["C", 0.5, 0.6667, 0.5345], ["C", 0.5, 0.1667, 0.5345], ["C", 0.6667, 0.5, 0.5345], ["C", 0.8333, 0.8333, 0.5345], ["C", 0.6667, 1.0, 0.5345], ["C", 0.8333, 0.3333, 0.5345], ["C", 0.0, 0.6667, 0.5345], ["C", 0.0, 0.1667, 0.5345], ["Si", 0.1667, 0.5, 0.4928], ["Si", 0.3333, 0.8333, 0.4928], ["Si", 0.1667, 1.0, 0.4928], ["Si", 0.3333, 0.3333, 0.4928], ["Si", 0.5, 0.6667, 0.4928], ["Si", 0.5, 0.1667, 0.4928], ["Si", 0.6667, 0.5, 0.4928], ["Si", 0.8333, 0.8333, 0.4928], ["Si", 0.6667, 1.0, 0.4928], ["Si", 0.8333, 0.3333, 0.4928], ["Si", 0.0, 0.6667, 0.4928], ["Si", 0.0, 0.1667, 0.4928], ["C", 0.1667, 0.6667, 0.4789], ["C", 0.3333, 0.0, 0.4789], ["C", 0.1667, 0.1667, 0.4789], ["C", 0.3333, 0.5, 0.4789], ["C", 0.5, 0.8333, 0.4789], ["C", 0.5, 0.3333, 0.4789], ["C", 0.6667, 0.6667, 0.4789], ["C", 0.8333, 0.0, 0.4789], ["C", 0.6667, 0.1667, 0.4789], ["C", 0.8333, 0.5, 0.4789], ["C", 0.0, 0.8333, 0.4789], ["C", 0.0, 0.3333, 0.4789], ["Si", 0.1667, 0.6667, 0.4373], ["Si", 0.3333, 0.0, 0.4373], ["Si", 0.1667, 0.1667, 0.4373], ["Si", 0.3333, 0.5, 0.4373], ["Si", 0.5, 0.8333, 0.4373], ["Si", 0.5, 0.3333, 0.4373], ["Si", 0.6667, 0.6667, 0.4373], ["Si", 0.8333, 0.0, 0.4373], ["Si", 0.6667, 0.1667, 0.4373], ["Si", 0.8333, 0.5, 0.4373], ["Si", 0.0, 0.8333, 0.4373], ["Si", 0.0, 0.3333, 0.4373], ["C", 1.0, 0.5, 0.4236], ["C", 0.1667, 0.8333, 0.4236], ["C", 0.0, 0.0, 0.4236], ["C", 0.1667, 0.3333, 0.4236], ["C", 0.3333, 0.6667, 0.4236], ["C", 0.3333, 0.1667, 0.4236], ["C", 0.5, 0.5, 0.4236], ["C", 0.6667, 0.8333, 0.4236], ["C", 0.5, 1.0, 0.4236], ["C", 0.6667, 0.3333, 0.4236], ["C", 0.8333, 0.6667, 0.4236], ["C", 0.8333, 0.1667, 0.4236], ["Si", 1.0, 0.5, 0.3818], ["Si", 0.1667, 0.8333, 0.3818], ["Si", 0.0, 0.0, 0.3818], ["Si", 0.1667, 0.3333, 0.3818], ["Si", 0.3333, 0.6667, 0.3818], ["Si", 0.3333, 0.1667, 0.3818], ["Si", 0.5, 0.5, 0.3818], ["Si", 0.6667, 0.8333, 0.3818], ["Si", 0.5, 1.0, 0.3818], ["Si", 0.6667, 0.3333, 0.3818], ["Si", 0.8333, 0.6667, 0.3818], ["Si", 0.8333, 0.1667, 0.3818], ["C", 0.1667, 0.6667, 0.3679], ["C", 0.3333, 0.0, 0.3679], ["C", 0.1667, 0.1667, 0.3679], ["C", 0.3333, 0.5, 0.3679], ["C", 0.5, 0.8333, 0.3679], ["C", 0.5, 0.3333, 0.3679], ["C", 0.6667, 0.6667, 0.3679], ["C", 0.8333, 0.0, 0.3679], ["C", 0.6667, 0.1667, 0.3679], ["C", 0.8333, 0.5, 0.3679], ["C", 0.0, 0.8333, 0.3679], ["C", 0.0, 0.3333, 0.3679], ["H", 0.1667, 0.6667, 0.3444], ["H", 0.3333, 0.0, 0.3444], ["H", 0.1667, 0.1667, 0.3444], ["H", 0.3333, 0.5, 0.3444], ["H", 0.5, 0.8333, 0.3444], ["H", 0.5, 0.3333, 0.3444], ["H", 0.6667, 0.6667, 0.3444], ["H", 0.8333, 0.0, 0.3444], ["H", 0.6667, 0.1667, 0.3444], ["H", 0.8333, 0.5, 0.3444], ["H", 0.0, 0.8333, 0.3444], ["H", 0.0, 0.3333, 0.3444], ["Si", 0.003, 0.502, 0.9989], ["Si", 0.1701, 0.8356, 0.0002], ["Si", 0.9982, 0.9996, 0.0009], ["Si", 0.1646, 0.3299, 0.0], ["Si", 0.3311, 0.6648, 0.9998], ["Si", 0.3324, 0.1645, 0.0001], ["Si", 0.5067, 0.5006, 0.9992], ["Si", 0.6597, 0.8326, 0.9977], ["Si", 0.4981, 0.0027, 0.0015], ["Si", 0.6682, 0.337, 0.0003], ["Si", 0.8364, 0.6717, 0.0001], ["Si", 0.8337, 0.1666, 0.0012], ["C", 0.1661, 0.6664, 0.0139], ["C", 0.3338, 0.0013, 0.015], ["C", 0.1657, 0.1654, 0.014], ["C", 0.3348, 0.4973, 0.0126], ["C", 0.4978, 0.8344, 0.0135], ["C", 0.5006, 0.3325, 0.0138], ["C", 0.6679, 0.6702, 0.0131], ["C", 0.8296, 0.9981, 0.0133], ["C", 0.6685, 0.1694, 0.0137], ["C", 0.835, 0.5028, 0.013], ["C", 0.0017, 0.8352, 0.0138], ["C", 0.0, 0.3336, 0.0136], ["Si", 0.1664, 0.6665, 0.0552], ["Si", 0.3332, 0.9999, 0.0559], ["Si", 0.1667, 0.1664, 0.0555], ["Si", 0.3336, 0.499, 0.0548], ["Si", 0.4995, 0.8333, 0.0552], ["Si", 0.5, 0.3331, 0.0554], ["Si", 0.6666, 0.6676, 0.055], ["Si", 0.832, 0.999, 0.0553], ["Si", 0.667, 0.1673, 0.0557], ["Si", 0.8337, 0.5007, 0.0551], ["Si", 0.0002, 0.8335, 0.0554], ["Si", 0.0003, 0.3336, 0.0554], ["C", 0.1667, 0.5, 0.0692], ["C", 0.3333, 0.8333, 0.0692], ["C", 0.1667, 1.0, 0.0692], ["C", 0.3333, 0.3333, 0.0692], ["C", 0.5, 0.6667, 0.0692], ["C", 0.5, 0.1667, 0.0692], ["C", 0.6667, 0.5, 0.0692], ["C", 0.8333, 0.8333, 0.0692], ["C", 0.6667, 1.0, 0.0692], ["C", 0.8333, 0.3333, 0.0692], ["C", 0.0, 0.6667, 0.0692], ["C", 0.0, 0.1667, 0.0692], ["Si", 0.1667, 0.5, 0.1109], ["Si", 0.3333, 0.8333, 0.1109], ["Si", 0.1667, 1.0, 0.1109], ["Si", 0.3333, 0.3333, 0.1109], ["Si", 0.5, 0.6667, 0.1109], ["Si", 0.5, 0.1667, 0.1109], ["Si", 0.6667, 0.5, 0.1109], ["Si", 0.8333, 0.8333, 0.1109], ["Si", 0.6667, 1.0, 0.1109], ["Si", 0.8333, 0.3333, 0.1109], ["Si", 0.0, 0.6667, 0.1109], ["Si", 0.0, 0.1667, 0.1109], ["C", 0.1667, 0.6667, 0.1248], ["C", 0.3333, 0.0, 0.1248], ["C", 0.1667, 0.1667, 0.1248], ["C", 0.3333, 0.5, 0.1248], ["C", 0.5, 0.8333, 0.1248], ["C", 0.5, 0.3333, 0.1248], ["C", 0.6667, 0.6667, 0.1248], ["C", 0.8333, 0.0, 0.1248], ["C", 0.6667, 0.1667, 0.1248], ["C", 0.8333, 0.5, 0.1248], ["C", 0.0, 0.8333, 0.1248], ["C", 0.0, 0.3333, 0.1248], ["Si", 0.1667, 0.6667, 0.1664], ["Si", 0.3333, 0.0, 0.1664], ["Si", 0.1667, 0.1667, 0.1664], ["Si", 0.3333, 0.5, 0.1664], ["Si", 0.5, 0.8333, 0.1664], ["Si", 0.5, 0.3333, 0.1664], ["Si", 0.6667, 0.6667, 0.1664], ["Si", 0.8333, 0.0, 0.1664], ["Si", 0.6667, 0.1667, 0.1664], ["Si", 0.8333, 0.5, 0.1664], ["Si", 0.0, 0.8333, 0.1664], ["Si", 0.0, 0.3333, 0.1664], ["C", 1.0, 0.5, 0.1802], ["C", 0.1667, 0.8333, 0.1802], ["C", 0.0, 0.0, 0.1802], ["C", 0.1667, 0.3333, 0.1802], ["C", 0.3333, 0.6667, 0.1802], ["C", 0.3333, 0.1667, 0.1802], ["C", 0.5, 0.5, 0.1802], ["C", 0.6667, 0.8333, 0.1802], ["C", 0.5, 1.0, 0.1802], ["C", 0.6667, 0.3333, 0.1802], ["C", 0.8333, 0.6667, 0.1802], ["C", 0.8333, 0.1667, 0.1802], ["Si", 1.0, 0.5, 0.2219], ["Si", 0.1667, 0.8333, 0.2219], ["Si", 0.0, 0.0, 0.2219], ["Si", 0.1667, 0.3333, 0.2219], ["Si", 0.3333, 0.6667, 0.2219], ["Si", 0.3333, 0.1667, 0.2219], ["Si", 0.5, 0.5, 0.2219], ["Si", 0.6667, 0.8333, 0.2219], ["Si", 0.5, 1.0, 0.2219], ["Si", 0.6667, 0.3333, 0.2219], ["Si", 0.8333, 0.6667, 0.2219], ["Si", 0.8333, 0.1667, 0.2219], ["C", 0.1667, 0.6667, 0.2358], ["C", 0.3333, 0.0, 0.2358], ["C", 0.1667, 0.1667, 0.2358], ["C", 0.3333, 0.5, 0.2358], ["C", 0.5, 0.8333, 0.2358], ["C", 0.5, 0.3333, 0.2358], ["C", 0.6667, 0.6667, 0.2358], ["C", 0.8333, 0.0, 0.2358], ["C", 0.6667, 0.1667, 0.2358], ["C", 0.8333, 0.5, 0.2358], ["C", 0.0, 0.8333, 0.2358], ["C", 0.0, 0.3333, 0.2358], ["H", 0.1667, 0.6667, 0.2593], ["H", 0.3333, 0.0, 0.2593], ["H", 0.1667, 0.1667, 0.2593], ["H", 0.3333, 0.5, 0.2593], ["H", 0.5, 0.8333, 0.2593], ["H", 0.5, 0.3333, 0.2593], ["H", 0.6667, 0.6667, 0.2593], ["H", 0.8333, 0.0, 0.2593], ["H", 0.6667, 0.1667, 0.2593], ["H", 0.8333, 0.5, 0.2593], ["H", 0.0, 0.8333, 0.2593], ["H", 0.0, 0.3333, 0.2593], ["O", 0.3393, 0.3822, 0.8105], ["O", 0.6729, 0.917, 0.8353], ["Ga", 0.0077, 0.4811, 0.9245], ["La", 0.8475, 0.0541, 0.7988], ["Ga", 0.3559, 0.3407, 0.6611], ["O", 0.0421, 0.7769, 0.7987], ["O", 0.7811, 0.7159, 0.9112], ["La", 0.3634, 0.7929, 0.875], ["La", 0.8135, 0.3229, 0.7382], ["O", 0.9655, 0.7731, 0.8601], ["O", 0.8351, 0.6987, 0.6381], ["O", 0.3308, 0.1575, 0.9642], ["Ga", 0.3777, 0.4498, 0.8491], ["Ga", 0.3196, 0.9801, 0.9407], ["O", 0.8317, 0.8473, 0.6942], ["La", 0.9189, 0.7621, 0.7492], ["O", 0.9099, 0.1684, 0.7163], ["Ga", 0.4718, 0.7572, 0.938], ["O", 0.1466, 0.0044, 0.7308], ["Ga", 0.709, 0.5219, 0.9396], ["O", 0.5316, 0.4957, 0.9635], ["O", 0.7657, 0.8961, 0.7526], ["O", 0.9652, 0.0451, 0.9111], ["O", 0.9997, 0.0034, 0.6401], ["O", 0.3505, 0.9958, 0.8518], ["La", 0.7806, 0.0472, 0.8821], ["O", 0.3272, 0.661, 0.6402], ["O", 0.0884, 0.468, 0.7203], ["O", 0.0066, 0.3156, 0.9111], ["O", 0.4465, 0.7107, 0.7278], ["O", 0.0975, 0.6071, 0.8901], ["Ga", 0.9252, 0.8628, 0.9354], ["O", 0.5136, 0.3889, 0.6878], ["O", 0.0062, 0.4972, 0.9635], ["O", 0.8093, 0.1606, 0.6422], ["O", 0.5769, 0.4468, 0.9074], ["Ga", 0.6121, 0.7343, 0.8226], ["O", 0.6458, 0.5871, 0.7434], ["O", 0.1801, 0.7093, 0.756], ["Ga", 0.4122, 0.0526, 0.8134], ["O", 0.8288, 0.2377, 0.8473], ["O", 0.0863, 0.1955, 0.7688], ["O", 0.6648, 0.1561, 0.9076], ["O", 0.3465, 0.3653, 0.7458], ["O", 0.253, 0.8174, 0.7001], ["O", 0.5685, 0.292, 0.7489], ["Ga", 0.8273, 0.8562, 0.6539], ["O", 0.3315, 0.1742, 0.6402], ["La", 0.4446, 0.8125, 0.6761], ["La", 0.3424, 0.3421, 0.9296], ["O", 0.5084, 0.0639, 0.6952], ["O", 0.5749, 0.5947, 0.8526], ["La", 0.1917, 0.9866, 0.675], ["O", 0.3287, 0.6564, 0.9647], ["O", 0.4621, 0.9647, 0.786], ["O", 0.6592, 0.8362, 0.6401], ["O", 0.8478, 0.5032, 0.9141], ["O", 0.0545, 0.1199, 0.8307], ["O", 0.5004, 0.4968, 0.6393], ["O", 0.1798, 0.8485, 0.965], ["Ga", 0.8905, 0.6961, 0.8248], ["O", 0.8275, 0.1652, 0.9634], ["O", 0.5658, 0.241, 0.8239], ["Ga", 0.639, 0.1648, 0.6635], ["O", 0.6476, 0.313, 0.6386], ["O", 0.6436, 0.8327, 0.9614], ["Ga", 0.0449, 0.6157, 0.7864], ["Ga", 0.7634, 0.3082, 0.8179], ["La", 0.7658, 0.5117, 0.6709], ["Ga", 0.5864, 0.722, 0.7513], ["Ga", 0.5129, 0.4025, 0.7264], ["O", 0.6771, 0.3399, 0.9628], ["O", 0.7907, 0.2242, 0.7856], ["Ga", 0.1155, 0.651, 0.7169], ["O", 0.7955, 0.4939, 0.8256], ["O", 0.783, 0.3144, 0.6882], ["Ga", 0.6677, 0.1726, 0.9469], ["O", 0.3495, 0.1101, 0.9094], ["O", 0.2019, 0.2353, 0.6917], ["La", 0.5724, 0.427, 0.7905], ["O", 0.9857, 0.0042, 0.9645], ["O", 0.0901, 0.494, 0.8052], ["O", 0.9436, 0.6462, 0.7086], ["O", 0.9803, 0.4941, 0.6421], ["La", 0.2592, 0.5195, 0.7646], ["O", 0.598, 0.8319, 0.8948], ["O", 0.8427, 0.6814, 0.9635], ["La", 0.0665, 0.4209, 0.856], ["Ga", 0.9879, 0.1773, 0.9414], ["La", 0.1523, 0.026, 0.8731], ["Ga", 0.8289, 0.9829, 0.7167], ["La", 0.018, 0.3294, 0.6725], ["O", 0.192, 0.34, 0.6395], ["Ga", 0.1781, 0.1936, 0.7324], ["O", 0.3818, 0.8581, 0.921], ["O", 0.3082, 0.5746, 0.852], ["O", 0.8706, 0.5297, 0.7656], ["La", 0.5508, 0.2533, 0.8791], ["O", 0.4213, 0.5889, 0.9139], ["O", 0.5034, 0.0277, 0.9649], ["Ga", 0.1955, 0.1915, 0.8011], ["O", 0.5075, 0.0029, 0.6393], ["O", 0.1498, 0.3094, 0.9635], ["O", 0.4998, 0.6592, 0.7886], ["O", 0.3099, 0.1172, 0.7909], ["Ga", 0.598, 0.6502, 0.8948], ["O", 0.0719, 0.8562, 0.9139], ["O", 0.3196, 0.2953, 0.8732], ["Ga", 0.9574, 0.6807, 0.8947], ["O", 0.1635, 0.8384, 0.6393], ["O", 0.7745, 0.7472, 0.8043], ["La", 0.3744, 0.9929, 0.744]]}, "definitions": "The barrier for holes is the channel's valence edge less the insulator's, and that for electrons is the insulator's conduction edge less the channel's. By our own rule, the glass's valence edge passes over one filled level for every 20 anions, which in oxides usually puts it 0.2 to 0.7 eV under the highest, and with nitrogen can put it further. Its conduction edge passes over up to as many empty levels that are spread over fewer than ten atoms.", "run_times": ["r²SCAN and HSE06 on the channel's crystal (8 atoms): 8 s on 16 vCPUs (Intel Xeon).", "melt, quench and vibrations of the glass with PET-MAD, 6 runs (105 atoms): 949 to 1,960 s each on 4 vCPUs (AMD EPYC, Intel Xeon).", "r²SCAN relaxation of the glass in the DFT code, 6 runs (105 atoms): 133 to 322 s each on 16 vCPUs (AMD EPYC).", "levels of the glass in the DFT code, once with HSE06 and twice with dielectric-dependent PBE0, 6 runs (105 atoms): 443 to 688 s each on 16 vCPUs (AMD EPYC, Intel Xeon).", "melt and quench of the insulator on the channel with PET-MAD, 10 runs (280 atoms): 864 to 2,661 s each on 16 vCPUs (AMD EPYC, Intel Xeon).", "r²SCAN relaxation of the stack in the DFT code, 10 runs (376 atoms): 173 to 838 s each on 16 vCPUs (Intel Xeon)."]}